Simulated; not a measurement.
{"formula": "NiCoTe2", "space_group": "P-4m2", "property": "altermagnetism and spin splitting", "method": {"name": "r²SCAN+rVV10", "program": "dft", "known_error": "Its classing of a given order agreed with a second analysis for all 137 antiferromagnets in our tests, so it is as sure as the calculated order and structure."}, "notes": ["In the calculated order, spins are opposed in all of the Co–Co pairs at 3.78 Å and in none at 5.35 Å. The real crystal's pattern can be another.", "The values leave out spin–orbit coupling.", "The remaining notes are on the crystal's structure and ground state.", "r²SCAN+rVV10 can give a metal moments that are too large, or that the real one lacks, and can choose the wrong order.", "r²SCAN puts the magnetic metals Cr, Fe and Co too low in energy beside many of their compounds, so this crystal's energy above the hull may be too high."], "values": {"is_altermagnet": false, "largest_spin_moment_within_a_sphere_μB": 1.64}, "structure": {"cell": {"a": 3.78, "c": 6}, "sites": [["Ni", "1a", 0, 0, 0], ["Co", "1b", 0.5, 0.5, 0], ["Te", "2g", 0, 0.5, 0.2716]], "relaxed_in": "r²SCAN+rVV10", "starting_structure": "a calculated one from the Alexandria database"}, "ground_state": {"method": "r²SCAN+rVV10", "program": "dft", "energy_above_hull_meV_per_atom": 107, "magnetic_order": "antiferromagnetic"}, "notes_on_the_results": {"notes": ["It isn't an altermagnet, since a translation takes one spin's atoms to the other's, which makes the two spins' bands the same at every k-point. None of the orders that were searched is one."]}}